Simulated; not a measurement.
{"formula": "Li2CdNpF8", "space_group": "I-4", "property": "electric field gradients and quadrupole couplings", "method": {"name": "r²SCAN+U (U = 1 eV on Np)", "program": "dft", "known_error": "In our tests on 74 crystals, none a known magnet or with a U, 83 quadrupole couplings lay typically 10% from the measured ones, but small ones can be far off, and in four salts with nearly degenerate d orbitals Fe's Mössbauer splittings were mostly 1.6 to 3 times too large."}, "notes": ["The gradients are for atoms at rest. Vzz is the tensor's principal value of largest size. A coupling is the size of eQVzz/h, for the isotope's tabulated quadrupole moment Q (Stone, IAEA, INDC(NDS)-0833, 2021). A site's number counts its element's sites in the structure's order.", "Spin–orbit coupling is left out, which can move the gradients at and beside Np. In our tests it moved some heavy elements' by next to nothing, and Bi's in Bi₂Se₃ by over half.", "The gradients are those of the magnetic state, whose order, uneven filling of the orbitals or slight distortion can give a site a gradient or an asymmetry that the structure's symmetry forbids. Where it makes a site's atoms differ, the largest is given. An NQR line leaves out the hyperfine field of that order, which would split it.", "The remaining notes are on the crystal's structure and ground state.", "The ground state's moments on neptunium are the spins alone, without the orbital moments that spin–orbit coupling brings. The real moments on neptunium, and their order, may be quite different, or they may vanish.", "With spin–orbit coupling a gap in r²SCAN+U is usually too narrow, so it needn't be nearer the real one than the gap without.", "r²SCAN+U can choose the wrong magnetic order, or give one to a crystal that really has none."], "caution": "The crystal's structure or ground state is in some doubt; see the notes after the results.", "values": {"sites": {"Li1": {"Vzz_1e21_V_per_m2": 0.077, "asymmetry": 0.0, "Vzz_axis": "along c", "isotope": "7Li", "quadrupole_coupling_size_MHz": 0.074, "highest_NQR_line_MHz": 0.037}, "Li2": {"Vzz_1e21_V_per_m2": 0.074, "asymmetry": 0.0, "Vzz_axis": "along c", "isotope": "7Li", "quadrupole_coupling_size_MHz": 0.071, "highest_NQR_line_MHz": 0.036}, "Cd": {"Vzz_1e21_V_per_m2": -2.23, "asymmetry": 0.0}, "Np": {"Vzz_1e21_V_per_m2": null}, "F1": {"Vzz_1e21_V_per_m2": -3.99, "asymmetry": 0.75}, "F2": {"Vzz_1e21_V_per_m2": -3.79, "asymmetry": 0.5}}}, "structure": {"cell": {"a": 5.184, "c": 10.91}, "sites": [["Li", "2a", 0, 0, 0], ["Li", "2c", 0, 0.5, 0.25], ["Cd", "2b", 0, 0, 0.5], ["Np", "2d", 0, 0.5, 0.75], ["F", "8g", 0.1652, 0.27, 0.9115], ["F", "8g", 0.1709, 0.7738, 0.3329]], "relaxed_in": "r²SCAN+U (U = 1 eV on Np)", "starting_structure": "a calculated one from the Alexandria database"}, "ground_state": {"method": "r²SCAN+U", "program": "dft", "energy_above_hull_meV_per_atom": 8, "magnetic_order": "ferromagnetic", "kind_of_order_is_decided_in_this_method": false}, "notes_on_the_results": {"notes": ["In 10²¹ V/m², Vzz comes out as −22.4 (asymmetry 0.00) at Np. That isn't given as a value, since the f shell may be partly filled, and this calculation can't be relied on for which of its orbitals are filled.", "The remaining notes are on the crystal's structure and ground state.", "The magnetic order is undecided, since the lowest states are too close to rank with confidence.", "The electrons with a U may settle in several states, and this is the lowest that a search found in this cell."]}, "run_times": {"this_property": ["r²SCAN+U single point with electric field gradients (12 atoms, 256 k-points, spin-polarised): 2.0 min on 4 vCPUs (Intel Xeon)."]}}